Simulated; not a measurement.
{"formula": "CsLiBr2", "space_group": "P4/nmm", "property": "dielectric response", "method": {"name": "r²SCAN perturbation theory for the field, and r²SCAN+rVV10 finite displacements for the vibrations, at 0 K", "program": "dft", "known_error": "In our tests against measurements, in r²SCAN, electronic permittivities of main-group and closed-shell compounds were typically 4% too high (65 crystals), and static ones under 20 were 4% off (85, mostly measured at room temperature)."}, "notes": ["The indices and the reflectance, at normal incidence, hold well below the gap and above the vibrations, and the polarisability is by Clausius and Mossotti's relation. A single permittivity is a mean over directions, and the single index and the reflectance follow from the mean electronic permittivity. The principal indices are listed lowest first, and the birefringence is their spread.", "Tensors have x along a and y in the plane of a and b, and a Born tensor is that of the atom at its site's listed position, with a row for each direction of the field. An element's sites are numbered in the structure's order.", "The listed frequencies are harmonic, at Γ and transverse, with each degenerate set given once. Stability away from Γ wasn't calculated.", "The remaining notes are on the crystal's structure and ground state.", "The gap of a halide in r²SCAN+rVV10 is typically 25 to 35% too narrow, by our tests."], "values": {"static_permittivity": 6.62, "electronic_permittivity": 2.8, "ionic_permittivity": 3.83, "refractive_index": 1.67, "principal_refractive_indices": [1.657, 1.68, 1.68], "birefringence": 0.022, "reflectance_below_the_gap": 0.063, "electronic_polarisability_Å3_per_formula_unit": 11.5, "static_permittivity_tensor": [[7.28, 0, 0], [0, 7.28, 0], [0, 0, 5.3]], "electronic_permittivity_tensor": [[2.82, 0, 0], [0, 2.82, 0], [0, 0, 2.75]], "born_charges_e": [{"site": "Cs", "mean": 1.27}, {"site": "Li", "mean": 1.11, "tensor": [[1.18, 0, 0], [0, 1.18, 0], [0, 0, 0.97]]}, {"site": "Br1", "mean": -1.2, "tensor": [[-1.33, 0, 0], [0, -1.33, 0], [0, 0, -0.92]]}, {"site": "Br2", "mean": -1.18, "tensor": [[-1.11, 0, 0], [0, -1.11, 0], [0, 0, -1.32]]}], "infrared_active_frequencies_cm-1": [50, 69, 79, 106, 197, 343], "permittivity_that_each_adds": [0.51, 0.65, 1.02, 0.04, 1.44, 0.16], "other_optical_frequencies_cm-1": [29, 53, 60, 80, 90, 117, 199, 358], "highest_polar_longitudinal_frequency_cm-1": 374}, "structure": {"origin_choice": 2, "cell": {"a": 5.135, "c": 9.798}, "sites": [["Cs", "2c", 0.25, 0.25, 0.2982], ["Li", "2c", 0.25, 0.25, 0.9157], ["Br", "2a", 0.75, 0.25, 0], ["Br", "2c", 0.25, 0.25, 0.6627]], "relaxed_in": "r²SCAN+rVV10", "starting_structure": "a calculated one from the Materials Project"}, "ground_state": {"method": "r²SCAN+rVV10", "program": "dft", "energy_above_hull_meV_per_atom": 1, "magnetic_order": "none"}, "notes_on_the_results": {"notes": ["Of the 3.83 that the ions add to the mean permittivity, 1.44 comes from the vibration at 197 cm⁻¹ (kinetic energy 95% Li), 1.02 from that at 79 cm⁻¹ (66% Br and 34% Cs) and 0.65 from that at 69 cm⁻¹ (51% Cs and 49% Br). The lowest vibration that adds 0.1 or more is at 50 cm⁻¹ (76% Br and 22% Cs), and adds 0.51. The polar vibrations' mean frequency, weighted by what each adds and taken over inverse squares, is 83 cm⁻¹.", "The lowest optical vibration's kinetic energy is 64% Cs and 35% Br, and the highest one's 96% Li.", "The structure's symmetry forbids piezoelectricity."]}, "run_times": {"this_property": ["r²SCAN+rVV10 finite-difference Γ-point phonons with their ground state (8 atoms, 75 k-points): 25 s on 16 vCPUs (AMD EPYC).", "r²SCAN DFPT permittivity and Born charges with their ground state (8 atoms, 75 k-points, further k-points of its own for the field's response): 12 s on 16 vCPUs (AMD EPYC).", "Together these used 9.9 vCPU-minutes."]}}